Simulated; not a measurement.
{"step": "Co(CO)2* → Co(CO)* + CO*", "face": "CoSi₂(111)", "about": "Part of a network of reactions for the thermal atomic layer deposition of CoSi2 on itself. The slab was cut from the crystal at rev-vdW-DF2's lattice (a = 5.349 Å), and is 10.7 Å thick, with its lowest 50% of atoms held and Si outermost. In rev-vdW-DF2 it had the lowest surface energy of 18 endings of 9 low-index faces that aren't polar, each in its smallest cell, at chemical potentials midway between those of the film's equilibria with its two neighbouring solids. In rev-vdW-DF2's tests of this slab with Cl, CO and an adatom, a finer k-mesh than the energies' moved an energy of adsorption by up to 0.02 eV (1.6%), a wider cell (where the site was the same) by 0.01 eV (1.2%), and more held layers by 0.09 eV (7.5%), where the percentages are of those energies' mean size.", "method": "Plane-wave PAW DFT in our DFT code. rev-vdW-DF2 made the structures and vibrations, from starts that learned potentials proposed, and r²SCAN+rVV10, optB88-vdW and RPBE are single points on those structures. optB88-vdW is close kin to rev-vdW-DF2, so their agreement shows little, and RPBE has no dispersion, so it binds large fragments too weakly. A star marks what is adsorbed. Each fragment is alone in its cell on a clean face, where a film that grows is crowded and rough. Energies are electronic, with no zero-point energy unless they say so. The slab is Co36Si72, with its lowest 54 atoms held, in a cell of 1.12 nm² by 27.5 Å, with a dipole correction. Its k-mesh is 2×2 shifted for structures and 3×3 shifted for energies, which are extrapolated from a Gaussian smearing of 0.2 eV. Each energy had a search for lower electronic states. rev-vdW-DF2's also tested for a magnet, and the other methods have spin only where it found one. Wavenumbers are with the slab held still, so by the reduced mass the stretch of a bond to one of its atoms is too low, by up to about half where that atom is much the lighter. Reactants and products are each at their lowest found, and apart, from runs that aren't among those timed here. Atoms count as bonded within 1.22 times the sum of their covalent radii plus 0.1 Å, and hollows of different stacking aren't told apart.", "search": "The learned potential PET-MAD began 18 scans and 40 guesses with the bonds half made, and refined the lowest, which it also tried at 24 other places. Another learned potential climbed from 32 copies of the lowest tops. DFT tried 1 of the lowest paths, and a lower one may exist. Moves between sites and conformers are taken to be faster than the step. One calculator jumped between all these structures, which is the likely cause of any warning on its trajectory's energy.", "known_errors": ["Against 15 barriers of small molecules on Ru, Rh, Ir and NiAl, derived from measurements (three are those of functionals that match molecular beams, one of them RPBE), the mean absolute error was 0.41 eV (46% of the mean size) in rev-vdW-DF2, 0.50 (55%) in r²SCAN+rVV10, 0.35 (39%) in optB88-vdW and 0.16 (18%) in RPBE. On average rev-vdW-DF2 put the 7 from the gas 0.56 eV (77%) too low, the 5 splittings on the surface 0.29 eV (31%) too low and the 3 recombinations 0.28 eV (22%) too high. In rev-vdW-DF2, 29 differences between them of over 0.2 eV (0.87 on average) were 58% off, and 86% had the right sign. So rev-vdW-DF2 missed our pass mark (0.2 eV and 25%, with differences under 50% off and 85% right in sign). RPBE met it. Trends between faces are barely tested. No measured case had a halogen, a precursor or a large ligand, or was on Mo or a silicide.", "In all 26 whole reactions that were checked against tabulated enthalpies (of metal halides, carbonyls and RuO₄), all four methods put the way from the gaseous precursor to the film too far uphill, by a mean 1.6 to 1.9 eV a molecule (47% to 57% of the mean size). Their spread doesn't show this error, and how it's shared among the steps is unknown.", "A random 162 steps were searched again on PET-MAD alone, about three times as hard and from another seed. In rev-vdW-DF2 its top was over 0.1 eV lower (about 14% of a typical barrier) in 24, and that much higher in 11. Only 10 of the lower ones were converged saddles that lead to the products, and those were at most 0.5 eV lower.", "As a test of the program alone, VASP made r²SCAN+rVV10 single points on the same structures for 1099 steps of smaller fragments without spin. Its barriers differed from our DFT code's by a mean 0.004 eV (0.6% of their mean size), and by at most 0.03."], "outcome": "The top is a saddle that was converged on DFT's forces, with a negative curvature along its mode. DFT relaxations from its two sides gave the structures before and after it. Those could stop at 0.05 eV/Å, so either may be a shelf and no true minimum.", "top_above_the_reactants_eV": {"rev-vdW-DF2": 0.05, "r²SCAN+rVV10": 0.02, "optB88-vdW": 0.04, "RPBE": 0.03, "range": "0.03 eV, of values near zero (0.03 eV without RPBE)"}, "reaction_energy_eV": {"rev-vdW-DF2": -0.4, "r²SCAN+rVV10": -0.49, "optB88-vdW": -0.44, "RPBE": -0.55, "range": "0.15 eV, 32% of their mean size (0.09 eV without RPBE)", "signs": "agree"}, "rates": {"about": "By transition-state theory, at kT/h over the highest in free energy of the top and the two sides, with no tunnelling, diffusion or count of equivalent paths. Where two fragments meet, a constant is per site, and is to be multiplied by both coverages. The adsorbate's atoms vibrate harmonically on a rigid slab, with imaginary modes and those under 50 cm⁻¹ raised to that, which understates the entropy of what is loosely bound.", "°C": [200, 300, 400], "forward": {"rev-vdW-DF2_zero_point_change_to_the_top_eV": -0.01, "rev-vdW-DF2_prefactor_over_the_top_at_300_°C_per_s": "4.1e+12", "log10_rate_constant_per_s": {"rev-vdW-DF2": [12.1, 12.2, 12.3], "r²SCAN+rVV10": [12.4, 12.5, 12.5], "optB88-vdW": [12.3, 12.4, 12.4], "RPBE": [12.4, 12.5, 12.5], "range": [0.3, 0.3, 0.2], "range_without_RPBE": [0.3, 0.3, 0.2]}}, "backward": {"rev-vdW-DF2_zero_point_change_to_the_top_eV": -0.02, "rev-vdW-DF2_prefactor_over_the_top_at_300_°C_per_s": "2.5e+12", "log10_rate_constant_per_s": {"rev-vdW-DF2": [7.7, 8.6, 9.1], "r²SCAN+rVV10": [7.1, 8.1, 8.7], "optB88-vdW": [7.5, 8.3, 9.0], "RPBE": [6.4, 7.5, 8.2], "range": [1.3, 1.1, 0.9], "range_without_RPBE": [0.6, 0.5, 0.4]}}}, "in_rev-vdW-DF2": {"apart": {"Co(CO)2*": "Co to 3 Co and 4 Si; C to 1 Co", "Co(CO)*": "Co to 3 Co and 4 Si", "CO*": "C to 1 Co"}, "along_the_path": {"before": {"eV_against_the_top_on_the_structures_mesh": -0.05, "parting_Co1–C2_Å": 1.94, "bonded": "Co to 3 Co and 4 Si; C to 1 Co"}, "top": {"eV_against_the_top_on_the_structures_mesh": 0.0, "parting_Co1–C2_Å": 2.34, "bonded": "Co to 3 Co and 4 Si; C to 1 Co"}, "after": {"eV_against_the_top_on_the_structures_mesh": -0.02, "parting_Co1–C2_Å": 2.69, "bonded": "Co to 3 Co and 4 Si; C to 1 Co"}}, "at_the_top": {"bonds_to_the_slab_Å": {"Co1–Si(s)": [2.33, 2.33, 2.36, 2.36], "Co1–Co(s)": [2.53, 2.64, 2.65], "C2–Co(s)": [1.78]}, "own_bonds_Å": {"Co1–C2": 2.34, "C2–O3": 1.17, "Co1–C4": 1.76, "C4–O5": 1.15}, "bader_charge_e": -0.52, "bader_charges_e": {"Co1": 0.03, "C2": 0.74, "O3": -1.09, "C4": 0.91, "O5": -1.1}, "work_function_eV": {"clean": 5.15, "with_it": 5.46}, "d_band_centre_of_the_bonded_atoms_when_clean_eV": -1.26, "largest_move_of_a_slab_atom_Å": 0.28, "wavenumbers_cm-1": "56i 43 68 75 159 184 187 319 418 427 439 463 514 1870 2008", "structure_Å": "Co1 0.00 0.00 0.82; C2 -1.97 -1.13 1.38; O3 -2.28 -1.30 2.50; C4 0.37 0.21 2.53; O5 0.63 0.36 3.64; Si(s) -0.04 -0.03 -1.51; Co(s) -1.91 -1.11 -0.40; Co(s) 1.88 -1.08 -0.70; Co(s) 0.01 2.16 -0.70; Si(s) 1.91 1.11 0.08; Si(s) 0.13 -2.26 0.14; Si(s) -1.89 1.25 0.14"}}, "run_times": ["a search for a fragment's poses with the learned potential PET-MAD (113 atoms): 1,291 s on 16 vCPUs (AMD EPYC).", "a search for a step's saddles with the learned potential PET-MAD (113 atoms): 2,359 s on 16 vCPUs (AMD EPYC).", "rev-vdW-DF2 search for a saddle and its ends in our DFT code, with the learned potential PET-MAD choosing the steps (113 atoms): 419 s on 16 vCPUs (AMD EPYC).", "rev-vdW-DF2 relaxation of a slab in our DFT code (108 atoms): 32 s on 16 vCPUs (AMD EPYC).", "rev-vdW-DF2 single point on a slab in our DFT code, with a search for lower electronic states, 3 runs (108 to 113 atoms): 19 to 409 s each on 16 vCPUs (AMD EPYC).", "r²SCAN+rVV10 single point on a slab in our DFT code, with a search for lower electronic states, 2 runs (108 to 113 atoms): 115 to 243 s each on 16 vCPUs (AMD EPYC).", "optB88-vdW single point on a slab in our DFT code, with a search for lower electronic states, 2 runs (108 to 113 atoms): 45 to 80 s each on 16 vCPUs (AMD EPYC).", "RPBE single point on a slab in our DFT code, with a search for lower electronic states, 2 runs (108 to 113 atoms): 34 to 64 s each on 16 vCPUs (AMD EPYC).", "searches for saddles and their ends with a learned potential, and not DFT (113 atoms): 35 s on one shared H100.", "rev-vdW-DF2 force constants of an adsorbate by finite differences in our DFT code (113 atoms): 576 s on 16 vCPUs (AMD EPYC)."]}